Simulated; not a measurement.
{"material": "amorphous SiO₂/largely crystalline HfO₂ with an oxide layer of 75% Al and 25% Ti", "family": "dipole layers between amorphous silica and largely crystalline hafnia", "design": {"dopant": "Al", "codopant": "Ti", "share": 25}, "added_cations_1e14_per_cm2": {"Al": 5.44, "Ti": 1.81}, "method": "Learned potentials made this structure. NEP89 quenched the two films, and PET-MAD relaxed them, and then, with every mass set to 25 u, melted the middle of the stack at 5000 K, held it at 3200 K for 4.5 ps, cooled it to 1400 K in 9 ps and then to 100 K, and relaxed it. r²SCAN at 500 eV (PAW, Γ point, dipole correction) then relaxed it for up to 12 steps, towards 0.12 eV/Å. Atoms tagged 0 stayed where the potentials put them, and those tagged 2 moved as one body. The undoped stacks' and crystalline oxides' values were calculated beforehand in the DFT code, with the same PAW files. A threshold shift is the vacuum step of a blank, which is the same stack with a layer of HfO₂, less this stack's.", "check_against_measurements": "This method missed its check: for six elements, differences between mean shifts were 0.32 V off, where 0.25 was allowed and predicting no change gives 0.44. That supports a large change's direction, and not its size. The other quantities are unchecked. Measured with Al alone, in other stacks: +40 mV for each 10¹⁴/cm² (Suarez-Segovia et al., IEEE Electron Device Letters), and +0.12 V for 0.56 nm of its oxide (Zheng et al., IEEE Transactions on Electron Devices, 2022). Measured with Ti alone, in other stacks: about +0.25 V for 1 nm of its oxide (Maeng et al., Applied Physics Letters 96, 082905, 2010).", "limits": "There is no silicon channel, gate metal or fixed charge, and the layer was put at the interface by hand. The potentials have no explicit long-range electrostatics. PET-MAD's energies favour large dipoles more than r²SCAN's do, so it probably exaggerates differences between layers. The slab's free faces can set its gap. The melt's height is fixed by an assumed volume for each oxide, which the added thickness mostly repeats.", "note": "This is one small glass. Its step scatters from glass to glass by 0.6 to 1.2 V, depending on the layer, so only the mean of many is a prediction. A state's shares are as the DFT code divides it among the atoms, and another division would give other shares.", "zero_of_the_shifts": "The blank only adds HfO₂ to HfO₂, which should shift nothing, yet its vacuum step lies 0.26 ± 0.05 V from that of the stack with no layer, for an unknown cause. So the zero of these shifts is unsure by about that much, and those from the blank were mostly more negative than the measured ones.", "threshold_shift_of_all_cells_V": {"mean": 0.167, "standard_error": 0.069, "cells": 128, "mean_from_the_stack_with_no_layer": 0.431}, "r2SCAN": {"vacuum_step_hafnia_less_silica_eV": -2.263, "slab_gap_eV": 3.732, "highest_filled_state_shares": {"Si": 0.02, "O": 0.96, "Hf": 0.01, "Al": 0.01, "Ti": 0.0}, "lowest_empty_state_shares": {"Si": 0.01, "O": 0.21, "Hf": 0.03, "Al": 0.0, "Ti": 0.75}, "threshold_shift_V": 0.241, "largest_force_left_eV_per_angstrom": 0.115, "dopants": {"Al": {"effective_coordination_number": 3.77, "oxygen_bond_angstrom": 1.753, "share_of_its_oxygens_on_Si": 0.45, "share_of_its_oxygens_on_Hf": 0.59}, "Ti": {"effective_coordination_number": 4.25, "oxygen_bond_angstrom": 1.876, "share_of_its_oxygens_on_Si": 0.2, "share_of_its_oxygens_on_Hf": 0.7}}, "Si_O_Si_bridges": 40, "oxygens_on_one_Si": 16, "O_O_bonds": 0}, "structure_from_the_learned_potentials": {"cell_angstrom": [10.5, 10.5, 29.0], "elements": "Si O Si O Si O Si Si O O O Si O Si O O O Si O O O O Si O Si O O O O Si O O O O O O Si Si Si Si Si O O O O O Si O O O O O O O O O Si O O O Si Si O O O Si O Si O O Si Si O O Hf Hf O O Hf O Hf O O O O Hf Hf O Hf O Hf O O Hf O O O O O Hf O Hf O O O O Hf O O O O Hf O O Hf O O Hf Hf O O Hf O Hf Hf O Hf O O O Hf O O O Hf O O O O O O Hf Hf O O Al O O O O O O Al O Al O Ti Al Ti O Al O O O Al", "tags": "010100001111110111111101100110010010111010000111100000100001010011010010121221122121122112221112211121211111221211112211122212121221221222121222111111111111111111111", "positions_angstrom": [[3.743, 9.258, 7.481], [3.519, 1.654, 10.96], [0.996, 9.025, 6.639], [2.559, 3.707, 9.718], [5.669, 6.847, 7.647], [3.729, 0.395, 7.694], [1.188, 6.043, 6.32], [9.689, 3.949, 6.088], [9.988, 9.057, 12.719], [3.013, 0.054, 12.82], [4.658, 3.886, 11.297], [8.731, 1.293, 9.553], [1.269, 8.055, 10.709], [1.669, 4.485, 10.812], [6.398, 7.084, 9.072], [8.831, 9.569, 15.46], [4.596, 2.389, 13.616], [4.789, 9.625, 15.853], [0.199, 4.678, 10.17], [8.955, 0.119, 10.681], [3.999, 8.457, 15.062], [0.093, 9.767, 17.821], [3.985, 4.706, 6.441], [8.891, 3.679, 12.878], [4.208, 7.436, 13.829], [5.349, 4.508, 5.515], [6.988, 3.467, 7.349], [8.822, 2.677, 10.406], [4.073, 6.021, 14.629], [10.188, 5.199, 8.754], [9.614, 4.097, 7.716], [9.187, 1.032, 13.353], [8.946, 6.193, 9.038], [3.477, 3.138, 6.68], [1.442, 3.807, 12.237], [4.702, 2.614, 8.761], [5.429, 3.37, 12.666], [10.05, 7.743, 13.723], [3.937, 2.968, 10.156], [4.295, 1.884, 7.377], [7.978, 3.558, 11.484], [2.595, 9.152, 6.332], [4.532, 5.652, 7.692], [8.241, 4.316, 5.383], [0.747, 9.041, 8.25], [3.093, 7.697, 12.717], [1.812, 7.119, 11.902], [7.793, 7.547, 11.102], [0.218, 7.937, 15.163], [8.18, 1.117, 6.345], [0.695, 7.567, 5.973], [9.844, 1.242, 8.354], [0.072, 10.287, 6.151], [0.232, 5.026, 5.502], [1.977, 10.409, 10.113], [2.716, 5.594, 5.916], [6.854, 4.629, 6.198], [5.634, 1.477, 6.564], [7.288, 1.22, 8.756], [6.733, 2.633, 11.976], [9.772, 1.103, 6.703], [9.06, 10.307, 12.267], [5.046, 8.304, 7.144], [3.22, 8.6, 8.874], [7.497, 4.96, 10.785], [7.637, 6.42, 9.983], [6.85, 6.189, 6.707], [1.769, 8.97, 9.495], [0.929, 5.877, 7.931], [10.278, 2.436, 5.904], [2.36, 0.649, 11.472], [7.044, 1.832, 7.26], [7.604, 2.031, 15.439], [3.004, 3.135, 21.604], [3.225, 3.135, 19.408], [1.755, 6.627, 23.191], [5.858, 4.882, 23.614], [6.079, 6.682, 16.441], [4.902, 10.231, 19.194], [0.608, 4.878, 23.617], [1.755, 3.13, 23.19], [6.674, 0.659, 19.501], [8.253, 3.129, 21.605], [2.9, 2.751, 17.311], [1.894, 2.148, 14.569], [9.667, 8.378, 22.086], [7.005, 3.13, 23.191], [10.237, 3.283, 14.979], [10.43, 3.069, 19.304], [0.611, 8.378, 23.611], [4.417, 8.382, 22.086], [5.532, 10.131, 21.801], [4.218, 1.45, 20.04], [5.64, 7.217, 18.281], [1.701, 8.136, 19.563], [0.61, 1.38, 23.614], [8.252, 6.633, 21.604], [9.723, 1.127, 19.952], [5.713, 3.22, 18.616], [8.376, 10.124, 19.302], [3.051, 4.883, 23.563], [8.722, 6.84, 19.274], [0.281, 6.626, 21.801], [4.165, 4.939, 20.01], [7.204, 8.352, 18.999], [1.582, 1.879, 19.601], [2.597, 6.393, 19.568], [9.584, 8.53, 20.032], [0.283, 3.13, 21.8], [3.002, 10.129, 21.603], [6.119, 10.097, 15.11], [9.668, 4.878, 22.088], [9.399, 4.895, 19.954], [6.916, 5.778, 19.113], [1.204, 10.079, 19.379], [2.898, 10.419, 18.324], [8.302, 1.383, 23.562], [1.754, 10.128, 23.188], [0.315, 2.549, 13.163], [1.625, 4.605, 19.395], [4.542, 8.266, 19.861], [9.668, 1.38, 22.087], [5.86, 1.38, 23.616], [7.004, 6.631, 23.19], [6.948, 1.846, 17.497], [3.052, 8.38, 23.561], [6.801, 5.981, 14.767], [3.052, 1.382, 23.556], [8.115, 0.304, 17.485], [8.299, 4.881, 23.559], [4.417, 4.881, 22.087], [0.223, 2.953, 17.428], [8.303, 8.38, 23.563], [8.252, 10.132, 21.605], [7.064, 3.907, 19.788], [5.531, 3.13, 21.802], [3.002, 6.63, 21.604], [5.86, 8.383, 23.613], [8.297, 2.962, 18.614], [0.279, 10.129, 21.801], [3.624, 0.338, 15.573], [4.42, 1.38, 22.085], [7.006, 10.13, 23.192], [5.531, 6.632, 21.799], [7.982, 4.768, 15.6], [3.356, 1.256, 14.025], [0.894, 1.169, 11.915], [2.416, 5.862, 11.121], [7.562, 9.803, 12.845], [0.559, 6.767, 12.878], [8.411, 7.202, 13.802], [1.849, 5.008, 16.065], [3.409, 1.117, 17.135], [6.093, 4.575, 13.539], [9.929, 8.639, 16.577], [3.632, 6.47, 17.761], [7.806, 0.212, 14.716], [3.246, 5.97, 16.138], [1.308, 3.317, 16.068], [5.127, 0.975, 17.441], [7.293, 8.07, 12.628], [9.35, 7.27, 17.526], [5.03, 9.033, 17.364], [5.774, 7.494, 13.328], [8.509, 3.412, 14.712]]}, "structure_after_r2SCAN": {"cell_angstrom": [10.5, 10.5, 29.0], "elements": "Si O Si O Si O Si Si O O O Si O Si O O O Si O O O O Si O Si O O O O Si O O O O O O Si Si Si Si Si O O O O O Si O O O O O O O O O Si O O O Si Si O O O Si O Si O O Si Si O O Hf Hf O O Hf O Hf O O O O Hf Hf O Hf O Hf O O Hf O O O O O Hf O Hf O O O O Hf O O O O Hf O O Hf O O Hf Hf O O Hf O Hf Hf O Hf O O O Hf O O O Hf O O O O O O Hf Hf O O Al O O O O O O Al O Al O Ti Al Ti O Al O O O Al", "tags": "010100001111110111111101100110010010111010000111100000100001010011010010121221122121122112221112211121211111221211112211122212121221221222121222111111111111111111111", "positions_angstrom": [[3.743, 9.258, 7.481], [3.394, 1.817, 10.913], [0.996, 9.025, 6.639], [2.598, 3.885, 9.622], [5.669, 6.847, 7.647], [3.729, 0.395, 7.694], [1.188, 6.043, 6.32], [9.689, 3.949, 6.088], [10.036, 9.248, 12.692], [2.87, 0.284, 12.794], [4.67, 4.016, 11.206], [8.724, 1.36, 9.537], [1.179, 8.082, 10.644], [1.716, 4.592, 10.769], [6.398, 7.084, 9.072], [8.718, 9.613, 15.4], [4.508, 2.683, 13.567], [4.696, 9.99, 15.615], [0.217, 4.731, 10.184], [8.954, 0.278, 10.726], [3.964, 8.755, 14.865], [-0.132, 10.262, 17.644], [3.985, 4.706, 6.441], [8.875, 3.867, 12.717], [4.232, 7.728, 13.633], [5.349, 4.508, 5.515], [6.988, 3.467, 7.349], [8.764, 2.802, 10.297], [4.101, 6.329, 14.471], [10.188, 5.199, 8.754], [9.614, 4.097, 7.716], [9.222, 1.202, 13.448], [8.946, 6.193, 9.038], [3.477, 3.138, 6.68], [1.553, 3.856, 12.176], [4.702, 2.614, 8.761], [5.422, 3.575, 12.603], [10.084, 7.947, 13.692], [3.923, 3.083, 10.1], [4.295, 1.884, 7.377], [7.919, 3.666, 11.374], [2.595, 9.152, 6.332], [4.532, 5.652, 7.692], [8.241, 4.316, 5.383], [0.747, 9.041, 8.25], [3.096, 7.95, 12.54], [1.795, 7.241, 11.858], [7.856, 7.64, 11.05], [0.331, 8.238, 15.09], [8.18, 1.117, 6.345], [0.695, 7.567, 5.973], [9.844, 1.242, 8.354], [0.072, 10.287, 6.151], [0.232, 5.026, 5.502], [1.974, 10.435, 10.107], [2.716, 5.594, 5.916], [6.854, 4.629, 6.198], [5.634, 1.477, 6.564], [7.288, 1.22, 8.756], [6.705, 2.758, 11.964], [9.772, 1.103, 6.703], [9.077, 10.506, 12.319], [5.046, 8.304, 7.144], [3.22, 8.6, 8.874], [7.399, 5.054, 10.731], [7.65, 6.494, 9.962], [6.85, 6.189, 6.707], [1.768, 9.001, 9.481], [0.929, 5.877, 7.931], [10.278, 2.436, 5.904], [2.239, 0.804, 11.407], [7.044, 1.832, 7.26], [7.465, 2.476, 15.197], [2.831, 3.708, 21.338], [3.082, 3.679, 19.133], [1.582, 7.2, 22.924], [5.685, 5.454, 23.348], [6.012, 7.124, 16.274], [4.801, 10.799, 18.94], [0.436, 5.451, 23.35], [1.583, 3.702, 22.924], [6.625, 1.176, 19.106], [8.08, 3.702, 21.338], [2.788, 3.231, 17.084], [1.781, 2.429, 14.509], [9.494, 8.95, 21.82], [6.832, 3.702, 22.924], [10.165, 3.728, 14.783], [10.293, 3.614, 19.045], [0.438, 8.951, 23.344], [4.245, 8.954, 21.82], [5.359, 10.704, 21.534], [4.119, 2.027, 19.776], [5.512, 7.727, 18.064], [1.575, 8.71, 19.349], [0.437, 1.953, 23.347], [8.079, 7.205, 21.337], [9.585, 1.646, 19.656], [5.585, 3.813, 18.331], [8.324, 10.64, 18.852], [2.878, 5.456, 23.296], [8.592, 7.362, 19.078], [0.108, 7.199, 21.534], [3.99, 5.517, 19.736], [7.161, 8.869, 18.605], [1.447, 2.429, 19.387], [2.422, 6.93, 19.294], [9.43, 9.095, 19.785], [0.11, 3.703, 21.534], [2.829, 10.702, 21.336], [6.035, 10.477, 14.912], [9.495, 5.45, 21.821], [9.219, 5.41, 19.716], [6.777, 6.316, 18.917], [1.076, 10.639, 19.188], [2.752, 10.95, 18.113], [8.129, 1.956, 23.296], [1.581, 10.701, 22.921], [0.242, 2.75, 13.066], [1.45, 5.152, 19.122], [4.457, 8.85, 19.631], [9.495, 1.953, 21.82], [5.687, 1.952, 23.349], [6.831, 7.203, 22.923], [6.768, 2.447, 17.182], [2.879, 8.952, 23.294], [6.726, 6.296, 14.651], [2.879, 1.954, 23.289], [7.912, 0.81, 16.97], [8.126, 5.454, 23.292], [4.245, 5.454, 21.821], [0.128, 3.426, 17.2], [8.13, 8.953, 23.296], [8.079, 10.704, 21.338], [6.956, 4.436, 19.517], [5.358, 3.703, 21.535], [2.83, 7.203, 21.337], [5.688, 8.955, 23.347], [8.163, 3.466, 18.348], [0.106, 10.702, 21.534], [3.512, 0.653, 15.407], [4.247, 1.952, 21.818], [6.833, 10.703, 22.925], [5.358, 7.205, 21.533], [7.902, 5.104, 15.523], [3.236, 1.572, 13.882], [0.757, 1.335, 11.79], [2.434, 5.968, 11.143], [7.592, 9.996, 12.824], [0.586, 6.916, 12.895], [8.447, 7.401, 13.742], [1.768, 5.488, 15.823], [3.27, 1.586, 16.876], [6.118, 4.796, 13.44], [9.969, 8.933, 16.454], [3.479, 7.039, 17.512], [7.809, 0.496, 14.88], [3.129, 6.496, 15.898], [1.217, 3.794, 15.842], [4.984, 1.54, 17.202], [7.372, 8.295, 12.53], [9.507, 7.57, 17.436], [4.91, 9.536, 17.161], [5.797, 7.77, 13.166], [8.421, 3.806, 14.52]]}, "run_times": ["melt and quench of 2 cells with the learned potential PET-MAD, 64 runs (165 atoms): 2,324 to 6,083 s each on 4 vCPUs (AMD EPYC, Intel Xeon).", "r²SCAN relaxation, 128 runs (165 atoms): 109 to 715 s each on 16 vCPUs (AMD EPYC, Intel Xeon).", "HSE06 single point, 4 runs (165 atoms): 461 to 932 s each on 16 vCPUs (AMD EPYC, Intel Xeon)."]}